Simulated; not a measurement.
{"step": "SiH4* + F* → SiH3* + HF*", "covered_by": "F*, 12 in the cell, or 11.9 a nm²", "face": "Rh(111)", "about": "Part of a network of reactions for the thermal atomic layer deposition of Rh on itself. The slab was cut from the crystal at rev-vdW-DF2's lattice (a = 3.811 Å), and is 6.6 Å thick, with its lowest 50% of atoms held. In rev-vdW-DF2's tests of this slab with Cl, CO and an adatom, a finer k-mesh than the energies' moved an energy of adsorption by up to 0.01 eV (0.6%), a wider cell (where the site was the same) by 0.04 eV (2.1%), and more held layers by 0.06 eV (3.0%), where the percentages are of those energies' mean size. The clean slab has no moment in rev-vdW-DF2, but r²SCAN+rVV10 has a magnetic state that is 3 meV an atom lower, which isn't used.", "method": "Plane-wave PAW DFT in our DFT code. rev-vdW-DF2 made the structures and vibrations, from starts that learned potentials proposed, and r²SCAN+rVV10, optB88-vdW and RPBE are single points on those structures. optB88-vdW is close kin to rev-vdW-DF2, so their agreement shows little. RPBE has no dispersion, so it binds large fragments too weakly, to the slab and to each other. A star marks what is adsorbed. Energies are electronic, with no zero-point energy unless they say so. PET-MAD ran with D3 dispersion. The slab is Rh64, with its lowest 32 atoms held, in a cell of 1.01 nm² by 22.5 Å, with a dipole correction. Its k-mesh is 2×2 shifted for structures and 3×3 shifted for energies, which are extrapolated from a Gaussian smearing of 0.2 eV. Each energy had a search for lower electronic states. rev-vdW-DF2's also tested for a magnet, and the other methods have spin only where it found one. In a bond or a structure the slab's atoms are marked (s) and the layer's (l), and z is from the slab's highest atom under the layer alone. Atoms count as bonded within 1.22 times the sum of their covalent radii plus 0.1 Å, and hollows of different stacking aren't told apart. Wavenumbers are with the slab held still, so by the reduced mass the stretch of a bond to one of its atoms is too low, by up to about half where that atom is much the lighter. The layer is held still too, so the stretch of a heavy atom's bond to one of its light atoms can be several times too low. The layer's copies are spectators, and whatever the equation names is added to them. Every structure has that same count, which stay whole on the slab but are arranged anew, and its energy is taken against the layer alone, as its own search arranged it, which needn't be the lowest way. What is added can squeeze the spectators into the rest of a small cell, which can cost more than on a wide face at this coverage. Only a metal atom that is added, bare or in a complex, may bond to spectators, and not if one of its ligands is their like. Any other bond to one counts as another species, and so as another step. Whether such a layer would form, or last at a process's temperature, isn't tested here. Each reactant and product is at its lowest found, in a cell of its own with the whole layer. But SiH4* was sought by landing the free molecule, so a lower form may lie behind a barrier. A path may pass through such a form, and the values still count from the given one.", "the_layer_alone_in_rev-vdW-DF2": {"copies_by_their_bonds": {"F to 2 Rh": 6, "F to 1 Rh": 4, "F to 3 Rh": 2}}, "search": "The learned potential PET-MAD began 36 scans and 80 guesses with the bonds half made, tried tops in 48 further arrangements of the spectators, and refined the lowest. DFT tried 2 of its lowest paths, and a lower one may exist. Moves between sites, of the spectators too, are taken to be faster than the step.", "known_errors": ["Against 15 barriers of small molecules on Ru, Rh, Ir and NiAl, derived from measurements (three are those of functionals that match molecular beams, one of them RPBE), the mean absolute error was 0.41 eV (46% of the mean size) in rev-vdW-DF2, 0.50 (55%) in r²SCAN+rVV10, 0.35 (39%) in optB88-vdW and 0.16 (18%) in RPBE. On average rev-vdW-DF2 put the 7 from the gas 0.56 eV (77%) too low, the 5 splittings on the surface 0.29 eV (31%) too low and the 3 recombinations 0.28 eV (22%) too high. In rev-vdW-DF2, 29 differences between them of over 0.2 eV (0.87 on average) were 58% off, and 86% had the right sign. So rev-vdW-DF2 missed our pass mark (0.2 eV and 25%, with differences under 50% off and 85% right in sign). RPBE met it. Trends between faces are barely tested. No measured case had a halogen, a precursor or a large ligand, or was on Mo or a silicide.", "That check is of clean faces. Among spectators only two values were checked, water's binding among O on Ru and CO's barrier to burning among O on Rh (with 0.44 of a layer, against the measured 0.5), and the mean absolute error was 0.18 eV (20% of the mean size) in rev-vdW-DF2, 0.33 (37%) in r²SCAN+rVV10, 0.18 (21%) in optB88-vdW and 0.27 (30%) in RPBE. These are too few for a pass.", "A lower arrangement may exist. A fragment that is no step's reactant has seldom had such a start.", "Of 161 random states and tops on covered faces, a search twice as long from another seed found one lower by over 0.1 eV for 29 (18%), by 1.12 eV at most, and only a higher one for 25. It found one for 1 of the 2 that had none.", "In 14 random cases with no spin in the narrower cells, VASP's r²SCAN+rVV10 gave the saddles' heights over their two ends within 0.008 eV of this program's on average (1.0% of their mean size), and 0.04 eV at worst."], "outcome": "The top is a saddle that was converged on DFT's forces, with a negative curvature along its mode. DFT relaxations from its two sides gave the structures before and after it. Those could stop at 0.05 eV/Å, so either may be a shelf and no true minimum.", "top_above_the_reactants_eV": {"covered": {"r²SCAN+rVV10": 0.73, "optB88-vdW": 0.97, "RPBE": 1.16}}, "top_above_the_products_eV": {"covered": {"r²SCAN+rVV10": 2.39, "optB88-vdW": 2.64, "RPBE": 2.93}}, "reaction_energy_eV": {"covered": {"rev-vdW-DF2": -1.75, "r²SCAN+rVV10": -1.66, "optB88-vdW": -1.67, "RPBE": -1.77, "range": "0.11 eV, 6% of their mean size (0.09 eV without RPBE)", "signs": "agree"}}, "rates": {"about": "By transition-state theory, at kT/h over the highest in free energy of the top and the two sides, with no tunnelling, diffusion or count of equivalent paths. Where two fragments meet, a constant is per site, and is to be multiplied by both coverages. The adsorbate's atoms vibrate harmonically on a rigid slab, with imaginary modes and those under 50 cm⁻¹ raised to that, which understates the entropy of what is loosely bound. They leave out the layer's own vibrations and the entropy of its arrangements.", "°C": [200, 300, 400], "forward": {"rev-vdW-DF2_zero_point_change_to_the_top_eV": -0.06, "rev-vdW-DF2_prefactor_over_the_top_at_300_°C_per_s": "1.2e+12", "log10_rate_constant_per_s": {"rev-vdW-DF2": [3.2, 4.8, 5.9], "r²SCAN+rVV10": [4.9, 6.1, 7.0], "optB88-vdW": [2.4, 4.1, 5.3], "RPBE": [0.3, 2.3, 3.8], "range": [4.6, 3.8, 3.2], "range_without_RPBE": [2.5, 2.0, 1.7]}}, "backward": {"rev-vdW-DF2_zero_point_change_to_the_top_eV": -0.11, "rev-vdW-DF2_prefactor_over_the_top_at_300_°C_per_s": "9.2e+12", "log10_rate_constant_per_s": {"rev-vdW-DF2": [-14.0, -9.2, -5.9], "r²SCAN+rVV10": [-11.4, -7.1, -4.0], "optB88-vdW": [-14.1, -9.3, -5.9], "RPBE": [-17.2, -11.8, -8.1], "range": [5.8, 4.7, 4.1], "range_without_RPBE": [2.7, 2.2, 1.9]}}}, "in_rev-vdW-DF2": {"apart": {"SiH4*": "H to 1 Rh", "F*": "F to 1 Rh", "HF*": "F to 1 Rh", "SiH3*": "Si to 1 Rh"}, "along_the_path": {"before": {"eV_against_the_top_on_the_structures_mesh": -0.73, "parting_Si1–H4_Å": 1.6, "forming_H4–F6_Å": 2.77, "bonded": "H to 1 Rh; F to 2 Rh"}, "top": {"eV_against_the_top_on_the_structures_mesh": 0.0, "parting_Si1–H4_Å": 1.93, "forming_H4–F6_Å": 1.46, "bonded": "Si to 1 Rh; H to 1 Rh; F to 2 Rh"}, "after": {"eV_against_the_top_on_the_structures_mesh": -1.62, "parting_Si1–H4_Å": 3.28, "forming_H4–F6_Å": 0.95, "bonded": "Si to 1 Rh"}}, "at_the_top": {"bonds_to_the_slab_Å": {"Si1–Rh(s)": [2.51], "H4–Rh(s)": [1.66], "F6–Rh(s)": [2.26, 2.29]}, "own_bonds_Å": {"Si1–H2": 1.49, "Si1–H3": 1.49, "Si1–H5": 1.49}, "bader_charge_e": 0.12, "bader_charges_e": {"Si1": 2.33, "H2": -0.59, "H3": -0.59, "H4": 0.12, "H5": -0.59, "F6": -0.56}, "work_function_eV": {"the_layer_alone": 8.14, "with_it": 7.39}, "wavenumbers_cm-1": "363i 95 108 161 200 274 305 408 442 566 599 811 889 903 1329 2140 2170 2188", "to_the_nearest_spectators_Å": ["F6–F(l) 2.67", "F6–F(l) 2.69", "F6–F(l) 2.80"], "structure_Å": "Si1 0.00 0.00 2.52; H2 -1.10 -0.80 3.12; H3 0.15 1.35 3.12; H4 -1.39 0.80 1.44; H5 1.29 -0.75 2.52; F6 -2.61 1.53 1.81; Rh(s) -0.55 0.32 0.09; Rh(s) -3.22 0.32 -0.04; Rh(s) -1.89 2.62 -0.03; F(l) -1.36 3.87 1.58; F(l) -4.02 -0.75 1.58; F(l) -4.05 3.91 1.57"}}, "notes": ["HF* is bound differently on the clean face (no bond to the slab), so the two faces' values are of unlike states."], "doubts": ["Some of these results are doubtful; see the notes after them."], "notes_on_the_results": {"doubts": ["On PET-MAD 17 of 56 starts of SiH4* broke up, so it may split where it reaches the slab, as most of those starts put it in a ready hole in the layer. Its state is only the lowest that stayed whole.", "In rev-vdW-DF2 3 of 5 starts of HF* didn't stay as they were. The lowest of those bonded to a spectator, or changed or pushed off one, 0.06 eV below the given state, which may be short-lived.", "In rev-vdW-DF2 2 of 5 starts of SiH3* didn't stay as they were. The lowest of those became 3 H* + Si*, 6.60 eV below the given state, which may be short-lived."]}, "run_times": ["a search for a fragment's layers with the learned potential PET-MAD (88 atoms): 1,709 s on 16 vCPUs (AMD EPYC).", "anneals by molecular dynamics, and relaxations with a learned potential, and not DFT (76 atoms): 104 s on one shared H100.", "relaxations with a learned potential, and not DFT (76 atoms): 2 s on one shared H100.", "rev-vdW-DF2 relaxation of a slab in our DFT code, 4 runs (76 atoms): 58 to 104 s each on 16 vCPUs (AMD EPYC).", "rev-vdW-DF2 single point on a slab in our DFT code, with a search for lower electronic states, 3 runs (76 to 82 atoms): 21 to 450 s each on 16 vCPUs (AMD EPYC, Intel Xeon).", "a search for a fragment's poses with the learned potential PET-MAD (69 atoms): 144 s on 16 vCPUs (AMD EPYC).", "a search for a fragment's poses among spectators with the learned potential PET-MAD (81 atoms): 984 s on 16 vCPUs (Intel Xeon).", "a search for a step's saddles with the learned potential PET-MAD (82 atoms): 1,867 s on 16 vCPUs (AMD EPYC).", "rev-vdW-DF2 search for a saddle and its ends in our DFT code, with the learned potential PET-MAD choosing the steps (82 atoms): 1,251 s on 16 vCPUs (AMD EPYC).", "r²SCAN+rVV10 single point on a slab in our DFT code, with a search for lower electronic states, 2 runs (76 to 82 atoms): 120 to 377 s each on 16 vCPUs (AMD EPYC, Intel Xeon).", "optB88-vdW single point on a slab in our DFT code, with a search for lower electronic states, 2 runs (76 to 82 atoms): 36 to 80 s each on 16 vCPUs (AMD EPYC).", "RPBE single point on a slab in our DFT code, with a search for lower electronic states, 2 runs (76 to 82 atoms): 35 to 65 s each on 16 vCPUs (AMD EPYC, Intel Xeon).", "rev-vdW-DF2 force constants of an adsorbate by finite differences in our DFT code (82 atoms): 380 s on 16 vCPUs (AMD EPYC)."]}